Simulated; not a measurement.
{"molecule": "Fe(CO)4(PMe3)", "what": "The cross section and rate for the ionisation of tetracarbonyl(trimethylphosphine)iron by electrons, with its polarisability, in the gas", "formula": "C7H9FeO4P", "ligands": {"CO": "carbonyl", "PMe3": "trimethylphosphine"}, "about": "Each species is calculated as one molecule in vacuum, in its lowest form found. Molecules are chosen to fill series, and some have never been made.", "series": ["The ions of M(CO)4(PMe3), in the gas", "The ions of Fe(CO)4L (L neutral), in the gas"], "method": {"structure": "The lowest form found of the neutral, a singlet, from starts that the learned potential OrbMol-v2 proposed. It was relaxed in ωB97X-D3(BJ), in PySCF.", "cross_section": "The binary-encounter-Bethe (BEB) model of Kim and Rudd (Phys. Rev. A 50, 3954), a formula with no fitted constant, on the binding and kinetic energies of Hartree–Fock orbitals from PySCF 2.15.1. Those are in def2-TZVP. The level with the largest share (98%) of the orbital that ωB97X-D3(BJ)'s ion lacks is moved to ωB97M-V's vertical ionisation energy, as is any that lies above that, and the others keep Hartree–Fock's energies, which are often too deep. The rates depend strongly on those levels, so they're rougher than the peak. It's the total over all the ions that a collision gives, but leaves out excitation followed by autoionisation. Orbitals of like energies are listed together. Atoms beyond Ne have that basis uncontracted, and SBKJC core potentials, after Huo and Kim (Chem. Phys. Lett. 319, 576). Ionisation from those cores is left out.", "on_G₀W₀'s_levels": "The same sum, on ωB97X-D3(BJ)'s orbitals in that basis, with their binding energies from PySCF's G₀W₀ (density-fitted, by analytic continuation), and with no level moved. Each estimates a band of the photoelectron spectrum, without spin–orbit coupling, though beyond about 20 eV a real band often breaks up into satellites. Levels that DFT puts deeper than 40 eV only keep DFT's energies, and are marked so. A level's make-up is Löwdin's, in the free atoms' orbitals.", "dipole_and_polarisability": "ωB97M-V without its VV10 term, in PySCF, with all electrons in x2c-TZVPPall and diffuse functions. The polarisability is the electronic part alone, from the dipole in small static fields."}, "checks_against_measurements": ["On 1 measured peak cross section of a transition metal's compound, BEB on Hartree–Fock's levels is off by 0.30 Å² (2.0%), but that is too few to judge. BEB on G₀W₀'s levels is off by 9.7%.", "The rates, and the cross sections away from the peak, aren't checked.", "On 23 measured first photoelectron bands of transition metals' compounds (mostly closed shells), G₀W₀ is off by a mean of 0.25 eV (2.6%) and at most 0.7 eV, which passes the limit of 5% that was set beforehand. Their deeper levels aren't checked.", "On 16 measured polarisabilities (of hydrides, halides, three metallocenes and OsO4), ωB97M-V is off by a mean of 0.31 Å³ (3.6%), which passes the limit of 6% that was set beforehand, as do its trends. It had no case like this one, so this counts as unchecked."], "doubts": ["Some of these results are doubtful; see the notes after them."], "vertical_ionisation_energy_eV": {"ωB97M-V": 7.34, "PBE0-D3(BJ)": 7.49, "r²SCAN-D4": 7.72, "B2GP-PLYP-D3(BJ)": 8.87}, "Hartree–Fock_orbitals_[binding_eV,kinetic_eV,electrons]": [[8.6, 102.8, 4, "moved to the ionisation energy"], [11.1, 35.9, 2], [12.3, 141.6, 4], [13.7, 43.6, 4], [15.3, 28.2, 2], [15.7, 31.2, 4], [15.9, 59.4, 2], [16.3, 36.0, 4], [16.4, 40.2, 2], [16.6, 56.8, 6], [17.1, 52.8, 4], [17.4, 45.9, 4], [17.6, 35.3, 2], [17.6, 53.7, 4], [18.8, 48.7, 2], [20.5, 34.6, 2], [21.4, 68.9, 6], [22.6, 51.5, 2], [26.3, 33.5, 4], [28.9, 24.4, 2], [40.4, 77.1, 8], [73.8, 104.0, 6], [114.3, 56.5, 2], [307.9, 436.1, 14], [561.5, 794.4, 8]], "BEB_cross_section_Å²": {"8 eV": 0.144, "10 eV": 0.609, "12 eV": 1.12, "15 eV": 2.22, "20 eV": 5.99, "30 eV": 13.7, "50 eV": 21.3, "70 eV": 23.8, "100 eV": 24.3, "200 eV": 20.7, "500 eV": 12.9, "1000 eV": 8.05}, "its_peak": {"eV": 91, "Å²": 24.4}, "BEB_rate_coefficient_for_Maxwellian_electrons_m³_per_s": {"kT = 2 eV": {"value": 7.1e-16, "with_the_methods'_highest_and_lowest_ionisation_energies": [3.3e-16, 7.1e-16]}, "kT = 3 eV": {"value": 4.2e-15, "with_the_methods'_highest_and_lowest_ionisation_energies": [2.7e-15, 4.2e-15]}, "kT = 5 eV": {"value": 2.5e-14, "with_the_methods'_highest_and_lowest_ionisation_energies": [2e-14, 2.5e-14]}, "kT = 10 eV": {"value": 1.4e-13, "with_the_methods'_highest_and_lowest_ionisation_energies": [1.3e-13, 1.4e-13]}}, "on_G₀W₀'s_levels": {"G₀W₀_levels_[binding_eV,kinetic_eV,electrons,make-up]": [[7.5, 111.2, 4, "51% Fe 3d"], [8.6, 141.9, 4, "75% Fe 3d"], [10.6, 44.6, 2, "41% P 3p"], [12.7, 32.4, 4, "58% C 2p"], [14.0, 70.8, 2, "33% O 2p, 22% C 2s"], [14.2, 47.9, 4, "41% C 2p"], [14.4, 29.6, 2, "58% C 2p, 38% H 1s"], [14.6, 51.1, 4, "36% C 2p, 31% O 2p"], [14.9, 43.8, 2, "43% C 2p, 36% O 2p"], [14.9, 46.3, 4, "40% C 2p, 34% O 2p"], [15.1, 52.3, 6, "59% O 2p, 33% C 2p"], [15.6, 47.2, 4, "44% O 2p, 38% C 2p"], [15.8, 41.9, 6, "43% C 2p, 33% O 2p"], [16.3, 45.9, 2, "36% O 2p, 30% C 2p"], [18.2, 68.3, 6, "48% O 2p, 20% C 2s"], [18.6, 43.0, 2, "26% C 2p, 21% O 2p"], [19.2, 41.7, 2, "27% C 2s, 23% C 2p"], [23.2, 34.4, 4, "52% C 2s, 35% H 1s"], [25.1, 23.9, 2, "40% C 2s, 25% P 3s"], [34.0, 78.2, 8, "58% O 2s"], [63.3, 103.5, 6, "98% Fe 3p", "DFT's"], [98.6, 56.2, 2, "94% Fe 3s", "DFT's"], [281.6, 435.4, 14, "99% C 1s", "DFT's"], [524.7, 793.7, 8, "100% O 1s", "DFT's"]], "BEB_cross_section_Å²": {"8 eV": 0.104, "10 eV": 0.688, "12 eV": 1.46, "15 eV": 3.08, "20 eV": 8.7, "30 eV": 17.8, "50 eV": 26.0, "70 eV": 28.5, "100 eV": 28.7, "200 eV": 24.1, "500 eV": 14.9, "1000 eV": 9.25}, "its_peak": {"eV": 86, "Å²": 28.9}, "BEB_rate_coefficient_for_Maxwellian_electrons_m³_per_s": {"kT = 2 eV": 8.8e-16, "kT = 3 eV": 5.6e-15, "kT = 5 eV": 3.4e-14, "kT = 10 eV": 1.8e-13}, "agreement": "Its first level, at 7.46 eV, is 2% above ωB97M-V's vertical ionisation energy. Its peak is 19% above that on Hartree–Fock's levels, and its rate at kT = 3 eV is 34% above theirs."}, "in_ωB97M-V": {"dipole_moment_D": 4.95, "mean_polarisability_Å³": 22.2}, "atoms_in_ωB97X-D3(BJ)_Å": "Fe 0.000 0.000 0.000; C -1.063 1.071 -0.946; O -1.748 1.789 -1.530; C 1.768 0.163 -0.141; O 2.909 0.299 -0.203; C -0.063 -1.296 -1.243; O -0.102 -2.120 -2.034; C -0.696 -1.056 1.254; O -1.144 -1.708 2.090; C 1.093 1.206 2.975; P 0.076 1.585 1.520; C 0.743 3.172 0.944; C -1.529 2.040 2.237; H 1.087 2.038 3.695; H 2.125 1.008 2.653; H 0.705 0.299 3.461; H 1.767 3.020 0.573; H 0.127 3.542 0.112; H 0.753 3.918 1.752; H -1.420 2.836 2.988; H -2.199 2.382 1.435; H -1.980 1.154 2.706", "notes_on_the_results": {"doubts": ["The double hybrid lies 1.15 eV outside the other functionals' range for the vertical ionisation energy. Either side may be wrong, as where one determinant describes a species badly."]}, "run_times": ["ωB97X-D3(BJ) relaxations of a neutral species, with its vibrations, and its single points in four functionals and with spin–orbit coupling, and its ions at that structure, its Hartree–Fock orbitals and its dipole in small fields, in PySCF (22 atoms): 1,333 s on 16 vCPUs (AMD EPYC).", "ωB97X-D3(BJ) single points of a neutral and its cation, with the neutral's Hartree–Fock orbitals and G0W0 levels, in PySCF (22 atoms): 422 s on 16 vCPUs (Intel Xeon)."]}